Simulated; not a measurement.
{"formula": "Bi2CuPaS6", "space_group": "R3", "property": "effective masses", "method": {"name": "r²SCAN+rVV10 without spin–orbit coupling or phonons, as the bare bands' conductivity masses, averaged over each edge's carriers at 300 K", "program": "The DFT code and BoltzTraP2 26.3.1"}, "notes": ["A carrier's mass is the harmonic mean over directions.", "The distance to the next band is the least at one k-point, among the states within 0.1 eV of the edge.", "In reality an actinide's 5f bands are much changed by spin–orbit coupling and by correlation, which are left out, so the figures for any edge that is made of them are only a rough guide.", "Coordinates of k are in the reciprocal axes of the conventional cell.", "The remaining notes are on the crystal's structure and ground state.", "Few compounds of Pa have been made, so a missing competing phase is likelier than usual.", "The ground state's two gaps alone don't show whether spin–orbit coupling has inverted the bands.", "r²SCAN+rVV10 puts Cu's and Ag's filled d levels too high, so such a compound's gap is typically 0.6 to 1.1 eV too narrow, and can close.", "With spin–orbit coupling a gap in r²SCAN+rVV10 is usually too narrow, unless the bands are inverted, so it needn't be nearer the real one than the gap without."], "caution": "Some of these results are doubtful; see the notes after them.", "structure": {"cell": {"a": 6.839, "c": 18.613}, "sites": [["Bi", "3a", 0, 0, 0], ["Bi", "3a", 0, 0, 0.4878], ["Cu", "3a", 0, 0, 0.2336], ["Pa", "3a", 0, 0, 0.8039], ["S", "9b", 0.0052, 0.6341, 0.0612], ["S", "9b", 0.0119, 0.3757, 0.5608]], "relaxed_in": "r²SCAN+rVV10", "starting_structure": "a calculated one from the Alexandria database"}, "values": {"electron_mass_mₑ": 12, "electron_masses_by_direction_mₑ": {"in the ab plane": 16, "along c": 7.6}, "electron_density_of_states_mass_mₑ": 18, "effective_density_of_conduction_states_at_300_K_per_cm3": 1.9e+21, "conduction_bottom_at": "near k = (0.33, −0.17, 1.33)", "distance_to_the_next_conduction_band_eV": 0.07, "hole_mass_mₑ": 2.3, "hole_masses_by_direction_mₑ": {"in the ab plane": 1.9, "along c": 4.2}, "hole_density_of_states_mass_mₑ": 7.8, "effective_density_of_valence_states_at_300_K_per_cm3": 5.5e+20, "valence_top_at": "near k = (0.1, 0.23, 0.54)", "distance_to_the_next_valence_band_eV": 0.0}, "ground_state": {"method": "r²SCAN+rVV10", "program": "dft", "energy_above_hull_meV_per_atom": 79, "magnetic_order": "none"}, "notes_on_the_results": {"notes": ["HSE06 puts the conduction bottom near k = (0.25, 0, 0.25), so the electrons' masses may differ from these.", "HSE06 puts the valence top at Γ, so the holes' masses may differ from these."], "on_the_method": {"known_error": "We have no test on bands as narrow as its electrons', whose masses depend strongly on the functional, and whose real carriers often hop as small polarons."}}, "run_times": {"this_property": ["r²SCAN+rVV10 single point with band energies, 3 runs (10 atoms, 50 k-points): from 10 s (bands at 2 k-points) to 23 s (bands at 40 k-points) on 4 vCPUs (Intel Xeon), summing to 46 s.", "r²SCAN+rVV10 single point with band energies, 4 runs (10 atoms, 50 k-points): from 22 s (bands at 267 k-points) to 37 s (bands at 320 k-points) on 16 vCPUs (Intel Xeon), summing to 1.9 min.", "BoltzTraP2, band interpolation and Boltzmann transport (10 atoms, 8 bands, 552 irreducible k-points): 25 s on 4 vCPUs (Intel Xeon).", "Together these used 35 vCPU-minutes."]}}